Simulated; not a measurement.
{"formula": "W2CoPt", "space_group": "I4/mmm", "property": "optical response and colour of a metal", "method": {"name": "r²SCAN", "program": "dft", "known_error": "In our tests on 21 metals, its reflectance near 633 nm missed the measured one by 4 percentage points in the median, but by 19 to 28 in copper, TiN and AuAl₂, and in an earlier test by 38 in VN."}, "notes": ["The spectrum is that of independent particles, without local fields or spin–orbit coupling. The free electrons' damping isn't calculated, but taken as 0.1 eV. The transitions between bands are smeared by 0.1 eV, and their lifetimes, which would smooth peaks and dips, are left out.", "A reflectance is a flat surface's at normal incidence, and the colour is that of its mirror reflection in daylight. They and ε are means over polarisations. The film is free-standing and has that mean ε, and the sunlight is AM1.5G. The sphere is far smaller than the wavelength, and a value for a range is a mean over photon energy. The dip is the lowest clear local minimum from 390 to 750 nm, and its place is only rough.", "These are the figures of the magnetic order that is given, and can change much with that order. The plasma energy and colour can be far off if the moments are false.", "The lowest plasmon is taken as the first energy at which ε₁ rises through zero with an ε₂ under 2, or under 5 if that zero is sharp. The strongest peak of energy loss can lie far higher. Over 8 eV ε₁ often grazes zero, so the plasmon can be many eV wide, and another zero could have counted. Its energy hasn't been tested against measurement.", "The remaining notes are on the crystal's structure and ground state.", "r²SCAN puts the magnetic metals Cr, Fe and Co too low in energy beside many of their compounds, so one that has been made can seem unstable, most of all where that element is among its competing phases.", "r²SCAN can give a metal moments that are too large, or that the real one lacks, and can choose the wrong order."], "values": {"unscreened_plasma_energy_of_free_electrons_eV": 5.31, "least_unscreened_plasma_energy_over_polarisations_eV": 4.0, "polarisation_of_plasmon_and_onset": "across c", "lowest_plasmon_eV": 15.56, "interband_onset_eV": null, "reflectance_percent": {"450 nm": 57, "550 nm": 57, "633 nm": 62, "650 nm": 63}, "permittivity_at_633_nm": {"ε1": -4.5, "ε2": 28}, "dip_in_reflectance": {"wavelength_nm": 520, "reflectance_percent": 55}, "interband_ε2": {"0.5 eV": 83, "0.75 eV": 73, "1 eV": 43, "1.25 eV": 38, "1.5 eV": 45, "2 eV": 27, "3 eV": 24, "5 eV": 12}, "plasmonic_quality_−ε1/ε2_at_633_nm": 0.16, "colour_CIELAB": {"L*": 81, "a*": 4, "b*": 0, "C*": 4}, "sunlight_absorbed_by_an_opaque_piece_percent": 35, "daylight_through_a_10_nm_film_percent": 17, "width_of_hyperbolic_range_eV": 0.0, "absorption_of_a_small_sphere_in_water_um2_per_um3": {"400 to 700 nm": 10, "700 to 1350 nm": 3.4}, "mean_interband_ε2_from_800_to_2500_nm": 55}, "structure": {"cell": {"a": 3.786, "c": 7.968}, "sites": [["W", "4d", 0, 0.5, 0.25], ["Co", "2a", 0, 0, 0], ["Pt", "2b", 0, 0, 0.5]], "relaxed_in": "r²SCAN", "starting_structure": "a calculated one from the Alexandria database"}, "ground_state": {"method": "r²SCAN", "program": "dft", "energy_above_hull_meV_per_atom": 104, "magnetic_order": "antiferromagnetic"}, "notes_on_the_results": {"notes": ["The free electrons' plasma energy is 5.31 eV (5.9 across c and 4.0 along c). The plasmon is given for light polarised across c, where the crystal conducts best. That polarisation's ε₁ first rises through zero at 1.35 eV, but with an ε₂ of 42 that is too damped to count as a plasmon. The lowest zero that is sharp, or has little loss, is the plasmon at 15.56 eV.", "For light polarised across c, the ε₂ of the transitions between bands is already over 1 at 0.3 eV, the lowest energy that is looked at, so no onset is given. A clear window, in which it stays under 1 just above the plasmon, is looked for only where the plasmon lies under 5 eV.", "At 633 nm, by axis, ε is −8.4 + 29i across c and 3.4 + 26i along c. Depending on the polarisation, it reflects 65% across c and 56% along c, a contrast of 9 points.", "The absorption of a small sphere of it in water has no strong, clear peak between 0.5 and 5 eV, but rises to 42 μm² per μm³ by 5 eV. The sphere's plasmon needs ε₁ near −3.5 and a small ε₂.", "From 2.60 eV to 3.35 eV, ε₁ is negative for one polarisation and positive for another, and that is the widest of several such stretches. But to count as hyperbolic it has to be larger in size than ε₂ in both, and no such range is 0.05 eV wide. Within that stretch it comes nearest at 3.16 eV, where ε is −4.9 + 23i across c and 2.0 + 21i along c."]}, "run_times": {"this_property": ["r²SCAN single point with independent-particle optics (8 atoms, 810 k-points, 405-point k-mesh for the optics, 141 bands, k·p interpolation between the k-points, spin-polarised): 3.1 min on 4 vCPUs (AMD EPYC)."]}}